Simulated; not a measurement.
{"formula": "La2RhIr3As4", "space_group": "P-4m2", "property": "plasma frequency and Fermi velocity", "method": {"name": "r²SCAN", "program": "The DFT code and BoltzTraP2 26.3.1", "known_error": "In our tests on 28 metals, its plasma frequencies missed the measured ones by 13% in the median and were mostly too high, most of all in the magnets Fe and FeSn, at 1.7 and 2.6 times the measured."}, "notes": ["BoltzTraP2 interpolated the bands from 126 irreducible k-points. The sums over the Fermi surface are at 300 K, without spin–orbit coupling. The plasma frequency is Drude's, unscreened. All electrons are taken to have one mean free path λ, which isn't calculated. Correlations that make electrons heavier are left out.", "These are the figures of the magnetic order that is given, and can change much with that order.", "The remaining notes are on the crystal's structure and ground state.", "The magnetic orders were compared without spin–orbit coupling, which is strong on Rh, and can change which is lowest."], "caution": "The crystal's structure or ground state is in some doubt; see the notes after the results.", "structure": {"cell": {"a": 4.363, "c": 9.847}, "sites": [["La", "2g", 0, 0.5, 0.2554], ["Rh", "1a", 0, 0, 0], ["Ir", "1b", 0.5, 0.5, 0], ["Ir", "2g", 0, 0.5, 0.6148], ["As", "1c", 0.5, 0.5, 0.5], ["As", "1d", 0, 0, 0.5], ["As", "2g", 0, 0.5, 0.8657]], "relaxed_in": "r²SCAN", "starting_structure": "a calculated one from the Alexandria database"}, "values": {"plasma_frequency_eV": 3.23, "rms_fermi_velocity_1e5_m_per_s": 3.77, "resistivity_times_mean_free_path_1e-16_ohm_m2": 19.2, "lowest_plasma_frequency_eV": 2.22, "highest_plasma_frequency_eV": 3.64, "resistivity_times_mean_free_path_along_best_axis_1e-16_ohm_m2": 15.4, "resistivity_times_mean_free_path_along_worst_axis_1e-16_ohm_m2": 38.6, "spin_polarisation_of_current_percent": 2}, "ground_state": {"method": "r²SCAN", "program": "dft", "energy_above_hull_meV_per_atom": 2, "magnetic_order": "ferromagnetic", "kind_of_order_is_decided_in_this_method": false}, "notes_on_the_results": {"notes": ["The plasma frequency is 3.64 eV in the ab plane and 2.22 along c, with a root mean square of 3.23.", "The resistivity times λ is 15.4 × 10⁻¹⁶ Ω m² in the ab plane and 38.6 along c, with a harmonic mean of 19.2.", "The mean plasma frequency is 2.31 eV for the majority spin and 2.26 eV for the minority spin, which add in squares. In these sums the two spins have 0.29 and 0.24 states per eV and atom, with root-mean-square velocities of 3.67 and 3.90 × 10⁵ m/s. With one relaxation time, the current's spin polarisation is 2%, in favour of the majority spin.", "The remaining notes are on the crystal's structure and ground state.", "The magnetic order is undecided, since the lowest states are too close to rank with confidence. DFT often gives a metal weak moments that the real one lacks, so this one's may not be real."]}, "run_times": {"this_property": ["r²SCAN single point with band energies, 3 runs (10 atoms, 512 k-points, spin-polarised): from 29 s (bands at 50 k-points) to 57 s (bands at 320 k-points) on 16 vCPUs (AMD EPYC), summing to 1.9 min.", "BoltzTraP2, band interpolation and Boltzmann transport, 2 runs (10 atoms, 11 bands): 4 s (126 irreducible k-points) and 5 s (50 irreducible k-points) on 4 vCPUs (AMD EPYC).", "Together these used 32 vCPU-minutes."]}}